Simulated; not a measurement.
{"formula": "Nb2PdSe5", "space_group": "C2/m", "property": "relaxed structure and formation energy", "method": {"name": "r²SCAN", "program": "dft", "known_error": "On compounds other than oxides and halides in our tests, it missed measured formation enthalpies by 0.06 eV per atom and volumes by 1.6% on average. Its competing phases and elements may have used any of our builds. Put on one zero, their energies agreed within 0.13 meV per atom in nine of ten, but about one magnetic run in fifty ended in another state."}, "notes": ["A learned potential took the relaxation's first steps, and DFT finished it. No distortion of lower symmetry was looked for, except any that an order of spins or orbitals brings, so the crystal may be unstable against one.", "The hull is built from a list of measured and predicted phases of these elements, in the same method. Most of those were relaxed by a learned potential and then loosely by DFT, which in a few left the potential's cell as it was.", "In our tests the cohesive energies of 22 transition metals missed by 0.4 eV per atom on average, and a compound carries its elements' errors in proportion.", "The states at the Fermi level are averaged over about 0.1 eV.", "A label such as Pd1 counts that element's sites, in the structure's order.", "Our list of phases has no other structure of this formula, so none was compared."], "values": {"formation_energy_eV_per_atom": -0.857, "energy_above_hull_meV_per_atom": 9, "cohesive_energy_eV_per_atom": 4.56, "band_gap_eV": 0.0, "states_at_fermi_level_per_eV_per_atom": 0.3, "unenhanced_sommerfeld_coefficient_mJ_per_K2_per_mol_of_atoms": 0.72, "density_g_per_cm3": 6.55, "volume_Å3_per_atom": 21.79, "magnetic_order": "none", "dimensions_of_bonding": 3, "is_polar": false, "nearest_neighbours_Å": {"Pd–Se": 2.45, "Nb–Se": 2.58}, "neighbours": {"Pd1": "4 Se at 2.45 Å and 4 Nb at 3.31 Å [PdSe₄ square, angles 85 to 95°]", "Pd2": "8 Se (4 at 2.57 and 4 at 3.38 Å) and 2 Nb at 3.07 Å [PdSe₄ square, angles 84 to 96°; 2 more Se at 4.04 Å]", "Nb1": "7 Se (4 at 2.61, 2 at 2.72 and 1 at 2.89 Å), 1 Pd at 3.07 Å and 4 Nb (2 at 3.44 and 2 at 3.48 Å)", "Nb2": "6 Se (1 at 2.58, 3 at 2.59 and 2 at 2.60 Å), 2 Pd at 3.31 Å and 4 Nb (2 at 3.44 and 2 at 3.48 Å) [NbSe₆ trigonal prism]", "Se1 and Se2": "1 Pd at 2.45 Å and 2 Nb at 2.59 to 2.60 Å", "Se3": "3 Nb (1 at 2.59 and 2 at 2.61 Å)", "Se4": "2 Pd at 2.57 Å and 3 Nb (2 at 2.72 and 1 at 2.89 Å)", "Se5": "3 Nb (1 at 2.58 and 2 at 2.61 Å) and 2 Pd at 3.38 Å"}, "shortest_distances_of_other_pairs_Å": {"Pd–Pd": 3.44}, "lowest_mixture_of_other_formulas": [{"formula": "NbSe2", "space_group": "P6_3/mmc", "share_of_atoms": 0.543, "formation_energy_eV_per_atom": -1.006, "structure_is_from": "the Materials Project"}, {"formula": "Nb2Pd3Se8", "space_group": "Pbam", "share_of_atoms": 0.428, "formation_energy_eV_per_atom": -0.727, "structure_is_from": "the Materials Project"}, {"formula": "NbPd8", "space_group": "I4/mmm", "share_of_atoms": 0.03, "formation_energy_eV_per_atom": -0.299, "structure_is_from": "OQMD"}], "energy_above_that_mixture_meV_per_atom": 9}, "measured": ["Measured: band gap 0 eV (a metal, no gap)."], "structure": {"cell": {"a": 13.077, "b": 3.436, "c": 15.946, "beta": 103.34}, "sites": [["Pd", "2a", 0, 0, 0], ["Pd", "2c", 0, 0, 0.5], ["Nb", "4i", 0.1473, 0, 0.3754], ["Nb", "4i", 0.4266, 0, 0.8187], ["Se", "4i", 0.0758, 0, 0.8733], ["Se", "4i", 0.1703, 0, 0.1045], ["Se", "4i", 0.2532, 0, 0.7004], ["Se", "4i", 0.3519, 0, 0.4924], ["Se", "4i", 0.4973, 0, 0.3171]], "relaxed_in": "r²SCAN", "before_relaxation": {"source": "a guess, made by putting other elements into another crystal's structure, and relaxing or resizing it with learned potentials", "space_group": "C2/m", "cell": {"a": 13.107, "b": 3.446, "c": 16.312, "beta": 106.44}, "sites": [["Pd", "2a", 0, 0, 0], ["Pd", "2c", 0, 0, 0.5], ["Nb", "4i", 0.1393, 0, 0.3755], ["Nb", "4i", 0.432, 0, 0.8189], ["Se", "4i", 0.0815, 0, 0.8826], ["Se", "4i", 0.1688, 0, 0.1132], ["Se", "4i", 0.2605, 0, 0.693], ["Se", "4i", 0.3534, 0, 0.4947], ["Se", "4i", 0.4888, 0, 0.3098]]}}, "notes_on_the_results": {"notes": ["Through its 4 Se, Pd1 shares edges with 4 Nb. Through its 8 Se, Pd2 shares faces with 2 Pd and 2 Nb, edges with 4 Nb, and corners with 8 Nb. Through its 7 Se, Nb1 shares faces with 1 Pd and 2 Nb, edges with 2 Pd and 4 Nb, and corners with 2 Pd. Through its 6 Se, Nb2 shares edges with 2 Pd and 4 Nb, and corners with 2 Pd.", "The formation energy is relative to fcc Pd (ferromagnetic in r²SCAN, unlike the real metal; the moments lower that metal by about 10 meV per Pd atom), bcc Nb and trigonal Se.", "No lower state came from starting with parallel or opposed spins."]}, "run_times": {"relaxation_and_ground_state": ["The learned potential PET-MAD, first guess at the structure, which DFT may not use (16 atoms): 14 s on 4 vCPUs (AMD EPYC).", "r²SCAN single point (16 atoms, 40 k-points, spin-polarised): 52 s on 4 vCPUs (Intel Xeon).", "r²SCAN single point, 11 runs: from 10 s (16 atoms, 108 k-points, light settings) to 62 s (32 atoms, 54 k-points, spin-polarised, light settings) on 16 vCPUs, summing to 5.4 min.", "r²SCAN relaxation (16 atoms, 144 k-points, 7 steps): 22 s on 16 vCPUs (AMD EPYC).", "r²SCAN single point with band energies (16 atoms, 144 k-points, bands at 215 k-points): 40 s on 16 vCPUs (AMD EPYC).", "Together these used 1.8 vCPU-hours."]}}